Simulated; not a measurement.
{"formula": "SrTe", "space_group": "Fm-3m", "property": "surface energy and band edges", "of": {"face": "(1 1 0)", "termination": "SrTe, with SrTe at 2.36 Å beneath it as cut"}, "method": {"name": "r²SCAN+rVV10 on a slab, with HSE06 for the band edges that are marked so", "program": "dft", "known_error": "In our tests on ten faces, ionisation energies were on average 0.4 eV off in HSE06 and 0.8 in r²SCAN, and up to 1.1 and 1.7 too low (MgO), and seven faces' affinities 0.3 and 0.4 eV off on average, and up to 0.9 and 1.2; the surface energy is untested."}, "notes": ["The band edges are the crystal's own, and leave out the face's states in the gap.", "The cut breaks 12.7 Sr–Te (3.33 Å) bonds per nm², for the two new faces together.", "The slab is bare and stoichiometric. A learned potential (PET-OMat) chose its cut and starting positions, from which r²SCAN+rVV10 relaxed it, with its middle held. A reconstruction may have been missed.", "The remaining notes are on the crystal's structure and ground state.", "The gap in r²SCAN+rVV10 is typically 20 to 30% too narrow, by our tests.", "With spin–orbit coupling a gap in r²SCAN+rVV10 is usually too narrow, so it needn't be nearer the real one than the gap without."], "values": {"surface_energy_J_per_m2": 0.76, "ionisation_energy_eV": 4.74, "electron_affinity_eV": 2.66, "ionisation_energy_hse06_eV": 4.93, "electron_affinity_hse06_eV": 2.49, "gap_at_face_eV": 1.68, "filled_surface_states_above_valence_top_eV": 0.4, "tensile_surface_stress_averaged_over_directions_N_per_m": 0.5, "outer_atoms_move_out_from_slab_middle_A": {"Sr": -0.2, "Te": 0.06}}, "measured": ["Measured on SrTe (Fm-3m): electron affinity 2.4 eV (temperature dependence of conductivity and thermionic emission)."], "structure": {"cell": {"a": 6.666}, "sites": [["Sr", "4a", 0, 0, 0], ["Te", "4b", 0.5, 0.5, 0.5]], "relaxed_in": "r²SCAN+rVV10", "starting_structure": "a calculated one from the Materials Project", "slab": {"atoms": 20, "thickness_A": 23.6, "surface_cell": {"a": 4.71, "b": 6.67, "gamma": 90.0}}}, "ground_state": {"method": "r²SCAN+rVV10", "program": "dft", "energy_above_hull_meV_per_atom": 0, "magnetic_order": "none"}, "notes_on_the_results": {"notes": ["The values leave out spin–orbit coupling, which takes the crystal's gap from 2.08 to 1.81 eV, and can move both band edges.", "Another cut of this face gives 0.64 J/m²."]}, "run_times": {"this_property": ["The learned potential PET-OMat, first guess at the structure, which DFT may not use (2 atoms): 15 s on 4 vCPUs (AMD EPYC).", "The learned potential PET-OMat, screening and relaxations of candidate slabs, 3 runs (at most 128 atoms): from 32 s (1 face) to 42 s (8 faces) on 16 vCPUs (AMD EPYC), summing to 1.8 min.", "r²SCAN+rVV10 relaxation in a fixed cell (10 atoms, 16 k-points, cell with vacuum, 4 steps): 17 s on 4 vCPUs (AMD EPYC).", "r²SCAN+rVV10 relaxation in a fixed cell, 9 runs (cell with vacuum): from 8 s (14 atoms, 16 k-points, 4 steps) to 73 s (56 atoms, 6 k-points, 4 steps) on 16 vCPUs (AMD EPYC), summing to 4.0 min.", "r²SCAN+rVV10 single point, 14 runs: from 5 s (2 atoms, 200 k-points) to 50 s (28 atoms, 4 k-points, cell with vacuum) on 4 vCPUs (AMD EPYC), summing to 4.5 min.", "r²SCAN+rVV10 single point, 6 runs (cell with vacuum): from 12 s (20 atoms, 16 k-points) to 53 s (40 atoms, 8 k-points) on 16 vCPUs (AMD EPYC), summing to 3.2 min.", "r²SCAN+rVV10 single point with band energies, 5 runs (cell with vacuum): from 9 s (14 atoms, 25 k-points, bands at 17 k-points) to 2.4 min (56 atoms, 8 k-points, bands at 14 k-points) on 16 vCPUs (AMD EPYC), summing to 4.6 min.", "r²SCAN+rVV10 single point with band energies (2 atoms, 5×5×5 k-mesh, bands at 1 k-point): 5 s on 4 vCPUs (AMD EPYC).", "HSE06 single point with band energies (2 atoms, 5×5×5 k-mesh, bands at 1 k-point): 4 s on 16 vCPUs (AMD EPYC).", "HSE06 single point, 5 runs (cell with vacuum): from 35 s (10 atoms, 9 k-points) to 16 min (28 atoms, 4 k-points) on 16 vCPUs (AMD EPYC), summing to 36 min.", "Together these used 14 vCPU-hours.", "These runs were for 5 cuts of its faces together."]}}